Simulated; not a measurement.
{"formula": "MgGe2O5", "space_group": "C2/c", "property": "Seebeck coefficient against doping and temperature", "of": {"carriers": "electrons"}, "method": {"name": "Boltzmann equation at a constant relaxation time, on HSE06's bands with spin–orbit coupling, as our own script fitted them to its levels and r²SCAN's", "program": "The DFT code and BoltzTraP2 26.3.1", "known_error": "In our only tests with gaps over 1 eV in r²SCAN, on three oxides and TiCoSb, whose gaps reach 2.2 eV, it fell short of all 14 measured coefficients, typically by a third."}, "notes": ["BoltzTraP2 interpolated the bands from 247 k-points that symmetry leaves distinct, and misses further points near the edges by about 1 meV.", "Each mass is that of one parabolic band with as many electrons and the same conductivity or Seebeck coefficient.", "The values without an axis are for grains of all orientations side by side. In so low a symmetry the axes are the conductivity's principal ones, which are found anew at each doping and temperature.", "While one sign of carrier conducts, the coefficient depends on how the relaxation time changes with energy, and not on its length. The second set of values has scattering in proportion to the density of states, which in doped crystals missed measurements by more, nearly always falling short, and sometimes had the wrong sign.", "The highest power factor is sought among the dopings of 10¹⁷ to 10²¹ per cm³ that give the coefficient the carriers' own sign, and leave the Fermi level within 0.5 eV of the gap.", "Doping only moves the Fermi level in the static crystal's bands, which is crude at 10²¹ per cm³. Phonon drag and polarons are left out, and whether the crystal can be so doped or so heated isn't calculated.", "The remaining notes are on the crystal's structure and ground state.", "The gap in r²SCAN is typically 20 to 30% too narrow, by our tests."], "caution": "Some of these results are doubtful; see the notes after them.", "values": {"net_doping_per_cm3": [1e+18, 1e+19, 1e+20, 1e+21], "seebeck_coefficient_microvolt_per_K": {"300 K": [-349, -164, -46, null], "600 K": [-439, -246, -89, null], "900 K": [-492, -297, -124, null]}, "seebeck_coefficient_with_scattering_by_density_of_states_microvolt_per_K": {"300 K": [-300, -125, -28, null], "600 K": [-390, -200, -57, null], "900 K": [-442, -248, -85, null]}, "seebeck_coefficient_by_axis_microvolt_per_K": {"best conducting": {"300 K": [-349, -164, -46, null], "600 K": [-439, -246, -89, null], "900 K": [-492, -297, -124, null]}, "second": {"300 K": [-348, -164, -46, null], "600 K": [-439, -246, -89, null], "900 K": [-493, -297, -124, null]}, "third": {"300 K": [-349, -164, -46, null], "600 K": [-439, -246, -88, null], "900 K": [-492, -297, -124, null]}}, "conductivity_over_relaxation_time_1e18_per_ohm_m_s": {"300 K": [0.086, 0.85, 7.9, null], "600 K": [0.083, 0.82, 7.8, null], "900 K": [0.081, 0.8, 7.7, null]}, "conductivity_over_relaxation_time_by_axis_1e18_per_ohm_m_s": {"best conducting": {"300 K": [0.087, 0.86, 8.0, null], "600 K": [0.084, 0.84, 7.9, null], "900 K": [0.082, 0.81, 7.8, null]}, "second": {"300 K": [0.086, 0.85, 8.0, null], "600 K": [0.084, 0.83, 7.9, null], "900 K": [0.081, 0.81, 7.7, null]}, "third": {"300 K": [0.084, 0.83, 7.7, null], "600 K": [0.081, 0.8, 7.6, null], "900 K": [0.079, 0.78, 7.5, null]}}, "fermi_level_above_the_conduction_band_bottom_eV": {"300 K": [-0.04, 0.04, 0.23, null], "600 K": [-0.13, 0.0, 0.22, null], "900 K": [-0.25, -0.06, 0.2, null]}, "conductivity_mass_in_electron_masses": {"300 K": [0.33, 0.33, 0.36, null], "600 K": [0.34, 0.34, 0.36, null], "900 K": [0.35, 0.35, 0.37, null]}, "seebeck_mass_in_electron_masses": {"300 K": [0.32, 0.32, 0.34, null], "600 K": [0.33, 0.33, 0.34, null], "900 K": [0.33, 0.33, 0.34, null]}, "highest_power_factor_over_relaxation_time_1e10_W_per_m_K2_s": {"300 K": 2.3, "600 K": 6.6, "900 K": 12}, "doping_at_that_power_factor_per_cm3": {"300 K": 2e+19, "600 K": 5e+19, "900 K": 9e+19}, "seebeck_coefficient_at_that_power_factor_microvolt_per_K": {"300 K": -130, "600 K": -130, "900 K": -134}, "gap_of_these_bands_eV": 4.42}, "structure": {"cell": {"a": 6.306, "b": 8.529, "c": 6.874, "beta": 113.87}, "sites": [["Mg", "4e", 0, 0.3217, 0.25], ["Ge", "4a", 0, 0, 0], ["Ge", "4e", 0, 0.6817, 0.25], ["O", "4e", 0, 0.0837, 0.25], ["O", "8f", 0.1262, 0.2007, 0.6181], ["O", "8f", 0.1867, 0.4492, 0.9331]], "relaxed_in": "r²SCAN", "starting_structure": "a guess, made by putting other elements into another crystal's structure, and relaxing or resizing it with learned potentials"}, "ground_state": {"method": "r²SCAN", "program": "dft", "energy_above_hull_meV_per_atom": 90, "magnetic_order": "none"}, "notes_on_the_results": {"notes": ["The bands are r²SCAN's, corrected by a fit to HSE06's own levels at 41 k-points. Near the edges the fit misses a point that is left out of it by about 3 meV, on average.", "The bands have a gap of 4.42 eV, against a gap of 3.29 eV in r²SCAN with spin–orbit coupling.", "Within 0.3 eV of their bottom, the conduction bands have minima at Γ (one valley).", "A null Seebeck coefficient at one doping is where the Fermi level would lie over 0.5 eV beyond the gap, which wasn't calculated.", "The remaining notes are on the crystal's structure and ground state.", "Another structure of this formula, one built by analogy in space group P-1, lies 56 meV per atom below the crystal."]}, "run_times": {"this_property": ["r²SCAN+SOC single point with band energies, 6 runs (16 atoms, 63 k-points): from 13 s (bands at 21 k-points) to 28 s (bands at 77 k-points) on 16 vCPUs (AMD EPYC), summing to 2.1 min.", "Gaussian-process model of a hybrid's correction to the bands, 3 runs: 1 to 2 s each on 4 vCPUs (AMD EPYC), summing to 5 s.", "HSE06+SOC single point with band energies, 2 runs (16 atoms, 24 k-points, light settings): 73 s (bands at 12 k-points) and 83 s (bands at 18 k-points) on 16 vCPUs (AMD EPYC).", "BoltzTraP2, band interpolation and Boltzmann transport (16 atoms, 7 bands, 247 irreducible k-points): 7 s on 4 vCPUs (AMD EPYC).", "BoltzTraP2, band interpolation and search for valleys (16 atoms, 7 bands, 247 irreducible k-points): 4 s on 4 vCPUs (AMD EPYC).", "Together these used 76 vCPU-minutes."]}}